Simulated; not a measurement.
{"property": "capture of carriers at a defect's level", "host": "β-Si₃N₄", "formula": "Si3N4", "space_group": "P6_3/m", "defect": "an interstitial Fe", "symbol": "Fe_i", "level": "(0/-1)", "method": "Every value is calculated by DFT, and not measured, in our plane-wave PAW DFT code. Each is under its method's name: the screened hybrid HSE06; DD-r²SCAN, which is r²SCAN with a share of 1/ε∞ = 0.248 of unscreened exact exchange; the middle-range hybrid HISS; or plain r²SCAN, whose gap is too narrow. The cell has 168 sites, on r²SCAN's lattice, with one mean-value k-point and smooth cutoffs centred on 480 eV (HSE06 and HISS) and 510 eV (DD-r²SCAN and r²SCAN). Each charge's start came from a search of many sites, shapes and spins in r²SCAN and HSE06. HSE06 relaxed those starts. To find two states that a downhill path joins, one charge's structure is then given the other charge and relaxed. Each method relaxed both states at those spins, and followed each along the line through the minima, with closed shells kept unpolarised. Lower electronic states were searched for at both minima's structures, and not at the other points. The points take a looser SCF tolerance than the default, which moved a test's energy by under 0.2 meV. Where the carrier leaves its orbital on the defect, the difference of the two curves is extended as a straight line. Levels have Kumagai and Oba's correction (Phys. Rev. B 89, 195205), and count from that method's own band edges. The ions beyond the cell are added, as a second vibration that a point charge displaces, to the relaxation energies, Huang–Rhys factors, light, barriers and cross-sections. Cross-sections follow Alkauskas, Yan and Van de Walle (Phys. Rev. B 90, 075202), on each method's anharmonic curves. All take HSE06's electron–phonon coupling with the bands within 26 meV of the edge, uncorrected for the cell's charge, and a point charge's Sommerfeld factor at HSE06's harmonic mean mass. That analysis is by our own code. There is no spin–orbit coupling, dispersion term, vibrational entropy or narrowing of the gap by vibrations.", "lab_check": {"result": "This kind missed most of the marks that were set before it was compared with measurements. Only its levels passed. The figures are HSE06's, mostly for Si, Ge and GaN, and no gate oxide or silicon nitride was checked.", "levels": "Passed in HSE06 and DD-r²SCAN, and missed in the other two. 55 of 57 were found, and missed by 0.13 eV on average (10% of the gap), and by up to 0.67. DD-r²SCAN's missed by 0.13, HISS's by 0.18 and r²SCAN's by 0.28. Differences within a host missed by 0.14 eV, which is 90% of their mean size, though those over 0.2 eV had the right sign in 93% of pairs. The only three in oxides (Ga₂O₃ and ZnO) were all about 0.4 eV too shallow (34 to 71% of their depth). HSE06's gaps of GaN and AlN are 8% too narrow, and the other hybrids' 5 to 16% too wide. Oxides' gaps may be further off.", "relaxation_energies": "Missed. 20 were too large by 0.17 eV on average (53% of the measured mean), as an offset and not a factor, and the other hybrids' were larger still. In GaN about 0.07 eV of that comes from how the measured ones are defined. Changes within a host were good to 28%, and those over 0.1 eV had the right sign in 96% of pairs. Ten phonon energies were 37% too low, largely as they leave out the ions beyond the cell.", "light": "Missed. All 16 energies were too low, by 0.45 eV on average (17%; DD-r²SCAN's missed by 12% and HISS's by 11%) and by up to 1.3 in ZnO, though changes over 0.2 eV within a host all had the right sign. Ten widths in GaN were within 11% on average, but their order was unreliable.", "cross_sections": "Missed badly. 30 of 44 got a value. The 16 that release under three times their relaxation energy were off by a median factor of 10, and by up to 10⁵. The other 14 were off by a median factor of about 6,000, and by up to 10¹⁰ or more, nearly all too low, as were all 7 at attractive centres.", "barriers": "Missed. The cross-sections' own had a value for only 11, which missed by 0.02 eV on average, or as much as their size. Of the 16 classical barriers on the curves, 8 were under 0.1 eV, and the rest were 0.12 to 2.3 eV. So a high barrier or a small cross-section here doesn't show that the real capture is slow."}, "known_error": "A random sample, of 69 levels of 25 defects, was repeated in HSE06 in a cell about twice as large, at one k-point. In gaps over 2 eV the levels moved by 0.3% of the gap on average, the relaxation energies by 1.5% of their mean and the barriers by 5% of theirs. In narrower gaps those were 1.3%, 7% and 27%, the last mostly in a few cases. Cross-sections typically moved under twofold, but at worst by over 10⁵ (in Ge). By the later, fuller set of those repeats, about one in nine distances between the minima, and one in seven Huang–Rhys factors, moved by 10% or more. Searching 26 crossings in all coordinates changed their barriers by about 20% of their mean, and lowered 5 by over 0.1 eV. In a small cell, VASP's HSE06 repeated 172 sums of the two relaxation energies to 0.3% of their mean in the wider gaps, and to 0.5% in the narrower. In one more it ended in another electronic state, and was 55% higher. A barrier that rests on an extended curve is rough. Searching 47 defects again, with three times the random moves, found a state that was over 0.1 eV lower at 5 of their 154 stable charges (3%), all in oxides.", "definitions": "Q is the mass-weighted distance along the straight line from the higher charge's minimum (x = 0) to the lower's (x = 1). A charge's relaxation energy is its energy at the other's structure above its own minimum. Its phonon energy is from the cell's curvature along Q about that minimum, and its Huang–Rhys factor counts the phonons in its relaxation. A barrier on the curves is the least classical energy at which the two states meet, with the carrier at its band's edge. Tunnelling or a crossing off the line can make a real activation energy far lower, and a repulsive centre's field adds to it. Marcus's is (released − λ)²/4λ, for the mean relaxation energy λ, where the two are within twofold. A capture is inverted if it releases more than the final charge's relaxation energy. Light's energies are vertical ones, between the level and that band's edge. They're given where they lie in the gap and both charges keep the carrier on the defect, and don't show that it glows. A width is at half height, for a Gaussian. It takes one vibration along the line for all those in the cell, and so is narrower than they would give wherever soft and stiff ones both take part. A cross-section is for direct capture by many phonons alone, into one final structure, and is the coefficient over √(3kT/m), with the density-of-states mass. It leaves out capture through excited or hydrogen-like states, other vibrations, Auger capture and light, so a real one can be far larger. The carrier is taken to be in its band, though many oxides trap holes by themselves. A host's atom between the sites, with an empty site beside it, has sometimes just swung aside by about 1 Å, with its bonds whole. A small v is a vacancy.", "notes_with_values_in_HSE06_unless_they_name_another_method": ["Some of these results are doubtful; see the notes after them."], "band_gap_eV": {"HSE06": 5.77, "DD-r²SCAN": 6.95, "HISS": 6.62, "r²SCAN": 4.99}, "level_above_valence_band_eV": {"HSE06": 2.77, "DD-r²SCAN": 3.27, "HISS": 3.32, "r²SCAN": 2.17}, "distance_between_the_minima_u½Å": {"HSE06": 4.14, "DD-r²SCAN": 4.38, "HISS": 4.62, "r²SCAN": 3.62}, "longest_move_of_an_atom_Å": {"HSE06": 0.47, "DD-r²SCAN": 0.48, "HISS": 0.48, "r²SCAN": 0.44}, "part_of_each_relaxation_energy_from_ions_beyond_the_cell_eV": 0.21, "states": [{"charge": 0, "net_spin_μB": 2, "structure_in_HSE06": "One Si lies between the sites, with 3 N at 1.83 to 2.06 Å and 1 Fe at 2.42 Å. One Fe lies 0.73 Å from a 4-fold site of Si, with 4 N at 1.80 to 2.29 Å and 1 Si at 2.42 Å. Those two atoms are 2.42 Å apart.", "relaxation_energy_eV": {"HSE06": 1.05, "DD-r²SCAN": 1.04, "HISS": 1.14, "r²SCAN": 0.9}, "phonon_energy_meV": {"HSE06": 30, "DD-r²SCAN": 28, "HISS": 30, "r²SCAN": 29}, "Huang_Rhys_factor": {"HSE06": 30.0, "DD-r²SCAN": 32.0, "HISS": 32.0, "r²SCAN": 26.0}}, {"charge": -1, "net_spin_μB": 3, "structure_in_HSE06": "One Si lies between the sites, with 2 N at 1.89 to 1.93 Å and 1 Fe at 2.24 Å. One Fe lies 0.40 Å from a 4-fold site of Si, with 4 N at 1.88 to 2.21 Å and 1 Si at 2.24 Å. Those two atoms are 2.24 Å apart.", "relaxation_energy_eV": {"HSE06": 0.83, "DD-r²SCAN": 0.98, "HISS": 0.88, "r²SCAN": 0.79}, "phonon_energy_meV": {"HSE06": 27, "DD-r²SCAN": 28, "HISS": 27, "r²SCAN": 28}, "Huang_Rhys_factor": {"HSE06": 25.0, "DD-r²SCAN": 29.0, "HISS": 27.0, "r²SCAN": 22.0}}], "electron_capture": {"reaction": "Fe_i(0) + e⁻ → Fe_i(-1)", "centre": "neutral", "energy_released_eV": {"HSE06": 3.0, "DD-r²SCAN": 3.68, "HISS": 3.3, "r²SCAN": 2.82}, "barrier_on_the_curves_eV": {"HSE06": "not found, as the level stops moving", "DD-r²SCAN": "not found, as the level stops moving", "HISS": "not found, as the level stops moving", "r²SCAN": "not found, as too few points count"}, "Marcus's_barrier_eV": {"HSE06": 1.12, "DD-r²SCAN": 1.78, "HISS": 1.3, "r²SCAN": 1.16}, "emitted_light_eV": {"HSE06": 2.16, "DD-r²SCAN": 2.71, "HISS": 2.42, "r²SCAN": 2.03}, "its_width_at_0_K_eV": {"HSE06": 0.4, "DD-r²SCAN": 0.4, "HISS": 0.4, "r²SCAN": 0.41}, "absorbed_light_that_frees_the_carrier_eV": {"HSE06": 4.04, "DD-r²SCAN": 4.72, "HISS": 4.44, "r²SCAN": 3.72}, "no_cross_section": "The curves give none."}, "hole_capture": {"reaction": "Fe_i(-1) + h⁺ → Fe_i(0)", "centre": "attractive", "energy_released_eV": {"HSE06": 2.77, "DD-r²SCAN": 3.27, "HISS": 3.32, "r²SCAN": 2.17}, "barrier_rests_on_an_extended_curve_in": "HSE06, DD-r²SCAN, HISS and r²SCAN", "Marcus's_barrier_eV": {"HSE06": 0.89, "DD-r²SCAN": 1.27, "HISS": 1.32, "r²SCAN": 0.52}, "emitted_light_eV": {"HSE06": 1.72, "DD-r²SCAN": 2.23, "HISS": 2.18, "r²SCAN": 1.27}, "its_width_at_0_K_eV": {"HSE06": 0.46, "DD-r²SCAN": 0.46, "HISS": 0.47, "r²SCAN": 0.46}, "absorbed_light_that_frees_the_carrier_eV": {"HSE06": 3.6, "DD-r²SCAN": 4.24, "HISS": 4.2, "r²SCAN": 2.95}, "doubts_on_the_cross_section": "With the coupling at Fe_i(-1) instead, HSE06 gives 1.7e-21 cm². An attractive centre often captures much faster through its hydrogen-like states.", "direct_multiphonon_cross_section_at_300_K_cm²": {"HSE06": 8e-19, "DD-r²SCAN": 1.6e-22, "HISS": 6e-22, "r²SCAN": 3.5e-16}, "its_range_among_the_hybrids_in_decades": 3.7, "in_HSE06": {"coupling_eV_per_u½Å": 0.13, "coupling_taken_at": "Fe_i(0)", "Sommerfeld_factor_at_300_K": 21.0, "coefficient_at_300_K_cm³_per_s": 9.3e-12, "cross_section_cm²": {"150 K": 4.6e-19, "450 K": 2.2e-18}, "its_activation_energy_near_300_K_eV": 0.05}}, "agreement_between_methods": {"the_level_lies": {"in the gap's lower half": "HSE06, DD-r²SCAN and r²SCAN", "in the gap's upper half": "HISS"}, "the_electron's_capture_is": {"inverted": "HSE06, DD-r²SCAN, HISS and r²SCAN"}, "the_hole's_capture_is": {"inverted": "HSE06, DD-r²SCAN, HISS and r²SCAN"}, "range_of_λ_among_the_hybrids_as_percent_of_its_mean": 7}, "atoms_in_HSE06": {"orbital_that_takes_the_carrier": "By Löwdin's projections at x = 0.5 and one k-point, which can make like atoms differ, it has 72% on Fe1 (mostly d), 8% on N1 (mostly p) and 5% on N3 (mostly p), and 0% on the half of the atoms that is furthest from the defect.", "bonds_and_near_distances_that_change_most_Å_from_0_to_-1": ["Si1–N3 2.062 → 2.820", "N5–Fe1 2.293 → 2.731", "N2–Fe1 2.461 → 2.213", "Si1–Fe1 2.418 → 2.236", "N1–Fe1 1.802 → 1.911", "Si2–N3 1.748 → 1.646"], "columns": "atom | place at x = 0, in Å from the defect's middle | move to x = 1, in Å | moments at x = 0 and 1, in μB | Bader charges likewise", "nearest_atoms": ["Si1 | -1.17 0.29 -0.07 | -0.10 0.02 -0.33 | 0.01 -0.17 | 1.57 1.21", "Fe1 | 1.17 -0.29 0.07 | -0.36 -0.03 0.04 | 1.80 2.97 | 1.12 0.92", "N1 | 2.17 -1.77 -0.15 | -0.07 0.06 0.07 | 0.02 0.06 | -2.16 -2.27", "N2 | -0.95 -1.53 -0.04 | -0.07 -0.01 -0.07 | 0.02 0.02 | -2.37 -2.37", "N3 | 0.17 0.58 1.47 | 0.39 0.05 0.25 | 0.01 0.04 | -2.27 -2.24", "N4 | 0.22 0.53 -1.51 | -0.03 0.01 -0.12 | 0.03 0.01 | -2.28 -2.33", "N5 | 3.19 0.79 -0.04 | 0.09 0.04 -0.01 | 0.03 0.03 | -2.35 -2.39", "Si2 | 0.41 -0.47 2.84 | 0.09 -0.01 0.09 | 0.00 0.02 | 3.18 3.19"]}, "curves_in_HSE06": {"columns": "x | Q in u½Å | the cell's energy in eV above its own minimum, of Fe_i(0) | of Fe_i(-1). Brackets mark a point that the curve leaves out, as one charge's electrons are changing their state there or before it, and a dash one that wasn't obtained.", "points": ["-0.73 | -3.02 | 2.691 | (3.528)", "-0.60 | -2.47 | 1.464 | 2.297", "-0.44 | -1.82 | 0.623 | 1.439", "-0.36 | -1.48 | 0.360 | 1.160", "0.00 | 0.00 | 0.000 | 0.626", "0.25 | 1.04 | 0.078 | 0.472", "0.50 | 2.07 | 0.252 | 0.287", "0.75 | 3.11 | 0.498 | 0.085", "1.00 | 4.14 | 0.842 | 0.000", "1.33 | 5.51 | (1.412) | 0.180", "1.60 | 6.62 | – | 0.612", "1.89 | 7.84 | – | 1.399", "2.21 | 9.15 | – | 2.585"]}, "host_crystal": {"primitive_cell_Å": ["0.0000 0.0000 -2.9061", "3.8027 -6.5865 0.0000", "-7.6055 0.0000 0.0000"], "supercell_matrix": [[0, 2, 1], [0, 1, -1], [-4, -1, 0]], "nearest_image_Å": 13.2, "means_over_directions_in_r²SCAN": {"optical_permittivity": 4.02, "static_permittivity": 7.75, "mean_longitudinal_optical_phonon_meV": 130}, "masses_of_one_band_and_valley_in_HSE06": {"electron": {"density_of_states": 0.71, "harmonic_mean": 0.47}, "hole": {"density_of_states": 1.0, "harmonic_mean": 0.96}}}, "notes_on_the_results": {"notes_with_values_in_HSE06_unless_they_name_another_method": ["This Fe_i(0) lies 2.20 eV above the lowest that was found at that charge, and so is metastable. The level between the two charges' lowest states is at 4.97 eV from the valence band's edge.", "At its own structure Fe_i(0) has a lower electronic state than the one whose values are given: by 0.87 eV in HSE06 (net spin 4 μB), 0.99 eV in DD-r²SCAN (net spin 4 μB), 0.89 eV in HISS (net spin 4 μB) and 0.59 eV in r²SCAN (net spin 4 μB).", "At the other charge's structure Fe_i(0) has a lower electronic state than the one whose values are given: by 1.14 eV in HSE06 (net spin 4 μB), 1.21 eV in DD-r²SCAN (net spin 4 μB), 1.13 eV in HISS (net spin 4 μB) and 0.89 eV in r²SCAN (net spin 4 μB).", "In Fe_i(-1) the added Fe has taken a site of Si, and the atom between the sites is the Si that it ousted.", "In HSE06, DD-r²SCAN and HISS the level stops moving along the line before it reaches the conduction band. An excited state, which an extended curve may follow, or other motions could still take it there, so this doesn't show that electrons are captured slowly."]}, "run_times": ["HSE06 relaxation and search for lower electronic states in our DFT code, 4 runs (169 atoms): 28 to 53 s each on one H100.", "HSE06 in our DFT code: both charges' relaxations, the points of both curves, and the searches for lower electronic states (169 atoms): 237 s on one H100.", "HSE06 relaxation of the perfect supercell, and band edges in the primitive cell, in our DFT code (168 atoms): 27 s on one H200.", "HSE06 electron–phonon couplings with the band edges in our DFT code (169 atoms): 175 s on one H100.", "DD-r²SCAN in our DFT code: both charges' relaxations, the points of both curves, and the searches for lower electronic states (169 atoms): 314 s on one H100.", "DD-r²SCAN relaxation of the perfect supercell, and band edges in the primitive cell, in our DFT code (168 atoms): 17 s on one H200.", "HISS in our DFT code: both charges' relaxations, the points of both curves, and the searches for lower electronic states (169 atoms): 330 s on one H100.", "HISS relaxation of the perfect supercell, and band edges in the primitive cell, in our DFT code (168 atoms): 37 s on one H200.", "r²SCAN in our DFT code: both charges' relaxations, the points of both curves, and the searches for lower electronic states (169 atoms): 1,520 s on 32 vCPUs (AMD EPYC 9755).", "r²SCAN relaxation of the perfect supercell, and band edges in the primitive cell, in our DFT code (168 atoms): 12 s on 32 vCPUs (AMD EPYC)."]}